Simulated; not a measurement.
{"material": "amorphous SiO₂/largely crystalline HfO₂ with an oxide layer of 75% Y and 25% Tl", "family": "dipole layers between amorphous silica and largely crystalline hafnia", "design": {"dopant": "Tl", "codopant": "Y", "share": 75}, "added_cations_1e14_per_cm2": {"Tl": 1.81, "Y": 5.44}, "method": "Learned potentials made this structure. NEP89 quenched the two films, and PET-MAD relaxed them, and then, with every mass set to 25 u, melted the middle of the stack at 5000 K, held it at 3200 K for 4.5 ps, cooled it to 1400 K in 9 ps and then to 100 K, and relaxed it. r²SCAN at 500 eV (PAW, Γ point, dipole correction) then relaxed it for up to 12 steps, towards 0.12 eV/Å. Atoms tagged 0 stayed where the potentials put them, and those tagged 2 moved as one body. The undoped stacks' and crystalline oxides' values were calculated beforehand in the DFT code, with the same PAW files. A threshold shift is the vacuum step of a blank, which is the same stack with a layer of HfO₂, less this stack's.", "check_against_measurements": "This method missed its check: for six elements, differences between mean shifts were 0.32 V off, where 0.25 was allowed and predicting no change gives 0.44. That supports a large change's direction, and not its size. The other quantities are unchecked. No measured shift was compared for Tl. Measured with Y alone, in other stacks: −0.14 V for 0.1 nm of its oxide, and −0.22 V for 0.7 nm (Zheng et al., IEEE Transactions on Electron Devices, 2022).", "limits": "There is no silicon channel, gate metal or fixed charge, and the layer was put at the interface by hand. The potentials have no explicit long-range electrostatics. PET-MAD's energies favour large dipoles more than r²SCAN's do, so it probably exaggerates differences between layers. The slab's free faces can set its gap. The melt's height is fixed by an assumed volume for each oxide, which the added thickness mostly repeats.", "note": "This is one small glass. Its step scatters from glass to glass by 0.6 to 1.2 V, depending on the layer, so only the mean of many is a prediction. A state's shares are as the DFT code divides it among the atoms, and another division would give other shares.", "zero_of_the_shifts": "The blank only adds HfO₂ to HfO₂, which should shift nothing, yet its vacuum step lies 0.26 ± 0.05 V from that of the stack with no layer, for an unknown cause. So the zero of these shifts is unsure by about that much, and those from the blank were mostly more negative than the measured ones.", "threshold_shift_of_all_cells_V": {"mean": -0.614, "standard_error": 0.071, "cells": 126, "mean_from_the_stack_with_no_layer": -0.345}, "r2SCAN": {"vacuum_step_hafnia_less_silica_eV": -1.507, "slab_gap_eV": 3.782, "highest_filled_state_shares": {"O": 0.87, "Si": 0.02, "Hf": 0.02, "Y": 0.01, "Tl": 0.09}, "lowest_empty_state_shares": {"O": 0.44, "Si": 0.0, "Hf": 0.53, "Y": 0.01, "Tl": 0.02}, "threshold_shift_V": -0.174, "largest_force_left_eV_per_angstrom": 1.023, "dopants": {"Tl": {"effective_coordination_number": 4.0, "oxygen_bond_angstrom": 2.699, "share_of_its_oxygens_on_Si": 0.62, "share_of_its_oxygens_on_Hf": 0.38}, "Y": {"effective_coordination_number": 5.24, "oxygen_bond_angstrom": 2.264, "share_of_its_oxygens_on_Si": 0.31, "share_of_its_oxygens_on_Hf": 0.79}}, "Si_O_Si_bridges": 43, "oxygens_on_one_Si": 10, "O_O_bonds": 0}, "structure_from_the_learned_potentials": {"cell_angstrom": [10.5, 10.5, 29.0], "elements": "O O Si O O Si O Si Si O O O Si O O O O O O O O O O Si O O O O O Si Si O Si Si O O O O Si O O O O Si Si O Si Si Si O O Si Si O Si O O O Si O O O Si O Si O O Si O O O Si O O Hf O O O Hf O Hf O O O O O O Hf O O Hf O O O O O Hf O Hf O Hf O Hf O Hf Hf O Hf Hf Hf O Hf O O Hf O O Hf O Hf O Hf O O O O O O O O Hf Hf O Hf O O O O Hf O Hf O O O Y Tl Y Y O O O O O O Y O Y O O Tl Y O", "tags": "101110010000011110111100011001100101111000100010100000101101001000011010121221211211122112111121122211222212222121212122112212211112111222211212111111111111111111", "positions_angstrom": [[6.84, 7.388, 11.029], [4.267, 9.809, 8.692], [1.75, 0.892, 11.82], [10.262, 3.215, 13.687], [1.15, 10.139, 12.685], [1.011, 0.326, 6.645], [6.202, 9.382, 6.772], [7.586, 0.22, 12.084], [4.406, 6.244, 7.113], [1.91, 1.123, 5.543], [3.037, 5.492, 7.504], [6.726, 3.792, 5.084], [10.164, 8.204, 6.532], [1.043, 6.337, 9.871], [8.506, 0.133, 13.4], [2.018, 7.653, 12.537], [9.114, 3.711, 11.22], [7.624, 4.59, 7.502], [2.73, 8.356, 10.051], [2.987, 1.654, 12.458], [0.447, 1.832, 11.523], [2.276, 0.367, 10.341], [8.337, 10.475, 7.762], [10.288, 6.881, 9.073], [7.386, 8.302, 8.811], [1.983, 3.956, 9.285], [8.21, 9.686, 10.953], [5.408, 3.419, 7.366], [9.9, 5.67, 8.068], [3.097, 7.397, 11.34], [6.014, 6.928, 12.3], [10.489, 1.35, 7.35], [3.357, 1.663, 6.07], [1.806, 5.058, 10.462], [8.288, 2.269, 6.43], [1.061, 4.41, 11.744], [0.56, 8.397, 14.584], [7.265, 0.473, 18.263], [7.957, 8.235, 10.31], [9.252, 4.658, 5.58], [2.946, 2.609, 7.351], [0.332, 9.541, 5.919], [4.538, 7.666, 12.045], [2.288, 4.052, 7.679], [7.985, 3.82, 6.112], [8.599, 2.178, 9.066], [7.991, 2.881, 10.38], [4.647, 9.438, 7.151], [2.714, 9.788, 9.239], [0.233, 6.815, 5.897], [1.908, 10.267, 7.869], [6.268, 4.406, 8.355], [8.918, 1.454, 7.668], [4.84, 5.424, 5.748], [0.032, 2.616, 15.224], [10.433, 8.205, 8.146], [3.16, 5.803, 10.963], [6.725, 3.806, 9.806], [7.622, 9.087, 7.425], [9.28, 7.304, 10.252], [4.16, 0.255, 6.298], [5.475, 5.844, 8.322], [10.442, 3.26, 12.07], [4.175, 7.852, 6.904], [10.364, 5.351, 6.535], [8.543, 8.26, 6.372], [1.026, 4.237, 6.678], [1.753, 8.908, 13.575], [6.249, 5.349, 12.491], [4.233, 2.712, 5.154], [7.508, 1.723, 11.383], [5.255, 3.833, 5.769], [9.165, 1.92, 15.798], [6.481, 0.817, 23.856], [7.368, 1.77, 19.715], [6.484, 4.316, 23.866], [1.23, 0.815, 23.856], [8.988, 2.565, 19.135], [2.525, 9.557, 23.487], [10.402, 0.691, 20.297], [3.114, 6.178, 19.952], [9.251, 2.565, 22.097], [5.113, 0.931, 20.253], [6.216, 2.942, 18.664], [6.427, 5.79, 16.597], [8.922, 7.817, 23.908], [6.529, 6.063, 21.904], [2.17, 4.161, 17.486], [4.878, 4.476, 20.334], [6.526, 9.566, 21.899], [10.148, 6.149, 19.272], [4.422, 9.98, 17.895], [2.529, 0.407, 19.51], [1.556, 5.768, 18.711], [6.53, 2.573, 21.902], [2.498, 3.717, 19.627], [8.129, 6.952, 16.895], [1.278, 6.061, 21.904], [2.528, 2.56, 23.49], [6.482, 7.818, 23.857], [4.07, 9.589, 19.746], [8.294, 5.77, 18.718], [7.777, 9.563, 23.482], [3.998, 9.559, 22.097], [10.364, 0.814, 22.382], [7.778, 2.563, 23.486], [6.788, 7.884, 18.267], [7.778, 6.064, 23.489], [2.526, 6.058, 23.492], [10.363, 7.814, 22.383], [3.671, 7.811, 23.914], [4.467, 6.447, 16.314], [3.676, 4.309, 23.916], [4.185, 5.859, 18.313], [5.112, 7.811, 22.386], [6.116, 0.376, 15.634], [4.0, 6.061, 22.103], [0.451, 2.562, 19.72], [1.229, 7.81, 23.859], [10.366, 4.314, 22.387], [2.491, 5.751, 16.182], [0.899, 9.551, 19.577], [8.922, 0.811, 23.908], [9.249, 9.565, 22.091], [4.856, 7.645, 20.289], [3.67, 0.806, 23.91], [1.28, 2.57, 21.903], [2.507, 8.179, 19.707], [10.369, 4.408, 20.307], [6.672, 3.4, 14.802], [6.74, 5.29, 14.459], [5.117, 4.313, 22.39], [8.658, 6.0, 15.135], [4.273, 2.725, 19.454], [8.16, 8.879, 16.216], [4.002, 2.563, 22.103], [1.276, 9.562, 21.9], [8.926, 4.312, 23.91], [5.112, 0.811, 22.384], [10.287, 7.896, 20.197], [6.337, 9.522, 17.15], [1.233, 4.313, 23.865], [5.093, 8.271, 16.023], [9.25, 6.064, 22.1], [5.223, 9.396, 14.063], [4.752, 1.698, 10.731], [0.409, 6.22, 15.348], [2.337, 0.665, 17.038], [10.135, 6.797, 17.283], [0.785, 9.839, 17.656], [6.026, 10.411, 12.347], [3.689, 2.747, 17.496], [0.63, 3.972, 15.968], [1.054, 1.332, 15.274], [9.63, 10.162, 15.104], [1.102, 2.394, 17.887], [7.089, 2.169, 16.419], [3.061, 9.369, 14.373], [4.732, 5.519, 14.662], [3.854, 3.036, 14.273], [6.289, 6.064, 19.409], [6.49, 7.573, 13.707]]}, "structure_after_r2SCAN": {"cell_angstrom": [10.5, 10.5, 29.0], "elements": "O O Si O O Si O Si Si O O O Si O O O O O O O O O O Si O O O O O Si Si O Si Si O O O O Si O O O O Si Si O Si Si Si O O Si Si O Si O O O Si O O O Si O Si O O Si O O O Si O O Hf O O O Hf O Hf O O O O O O Hf O O Hf O O O O O Hf O Hf O Hf O Hf O Hf Hf O Hf Hf Hf O Hf O O Hf O O Hf O Hf O Hf O O O O O O O O Hf Hf O Hf O O O O Hf O Hf O O O Y Tl Y Y O O O O O O Y O Y O O Tl Y O", "tags": "101110010000011110111100011001100101111000100010100000101101001000011010121221211211122112111121122211222212222121212122112212211112111222211212111111111111111111", "positions_angstrom": [[6.786, 7.658, 11.196], [4.267, 9.809, 8.692], [1.832, 0.691, 11.932], [9.883, 3.423, 13.483], [0.996, 9.952, 12.523], [1.011, 0.326, 6.645], [6.202, 9.382, 6.772], [7.53, 0.285, 12.015], [4.406, 6.244, 7.113], [1.91, 1.123, 5.543], [3.037, 5.492, 7.504], [6.726, 3.792, 5.084], [10.164, 8.204, 6.532], [0.984, 6.285, 9.907], [8.39, 0.214, 13.346], [1.671, 7.495, 12.323], [9.285, 3.719, 10.978], [7.624, 4.59, 7.502], [2.459, 8.395, 9.903], [3.108, 0.95, 12.857], [0.72, 1.874, 11.762], [2.403, 0.423, 10.394], [8.337, 10.475, 7.762], [10.288, 6.881, 9.073], [7.386, 8.302, 8.811], [1.987, 3.936, 9.28], [8.216, 9.801, 10.871], [5.408, 3.419, 7.366], [9.9, 5.67, 8.068], [2.852, 7.457, 11.192], [5.676, 7.323, 12.262], [10.489, 1.35, 7.35], [3.357, 1.663, 6.07], [1.843, 5.049, 10.441], [8.288, 2.269, 6.43], [1.176, 4.394, 11.76], [-0.1, 8.387, 14.286], [6.327, 1.067, 18.19], [7.942, 8.306, 10.32], [9.252, 4.658, 5.58], [2.946, 2.609, 7.351], [0.332, 9.541, 5.919], [4.241, 8.018, 11.799], [2.288, 4.052, 7.679], [7.985, 3.82, 6.112], [8.599, 2.178, 9.066], [8.018, 2.929, 10.338], [4.647, 9.438, 7.151], [2.712, 9.846, 9.228], [0.233, 6.815, 5.897], [1.908, 10.267, 7.869], [6.268, 4.406, 8.355], [8.918, 1.454, 7.668], [4.84, 5.424, 5.748], [-0.57, 2.869, 15.028], [10.433, 8.205, 8.146], [3.173, 5.881, 10.841], [6.74, 3.849, 9.813], [7.622, 9.087, 7.425], [9.226, 7.306, 10.231], [4.16, 0.255, 6.298], [5.475, 5.844, 8.322], [10.489, 3.294, 11.994], [4.175, 7.852, 6.904], [10.364, 5.351, 6.535], [8.543, 8.26, 6.372], [1.026, 4.237, 6.678], [1.264, 8.634, 13.435], [5.748, 5.733, 12.467], [4.233, 2.712, 5.154], [7.515, 1.839, 11.395], [5.255, 3.833, 5.769], [8.549, 2.183, 15.527], [5.404, 1.32, 23.566], [6.531, 2.409, 19.567], [5.407, 4.82, 23.576], [0.153, 1.318, 23.567], [8.057, 3.117, 18.678], [1.448, 10.06, 23.198], [9.347, 1.21, 19.994], [2.114, 6.634, 19.64], [8.174, 3.068, 21.807], [4.037, 1.419, 19.994], [5.326, 3.575, 18.594], [5.358, 6.373, 16.484], [7.845, 8.32, 23.619], [5.452, 6.566, 21.615], [1.326, 4.683, 17.24], [3.827, 5.074, 20.054], [5.449, 10.07, 21.609], [9.139, 6.637, 19.002], [3.489, 10.428, 17.664], [1.498, 0.816, 19.269], [0.524, 6.209, 18.419], [5.453, 3.076, 21.613], [1.574, 4.256, 19.39], [7.148, 7.486, 16.689], [0.201, 6.564, 21.615], [1.451, 3.064, 23.2], [5.405, 8.321, 23.568], [3.06, 10.024, 19.506], [7.31, 6.23, 18.429], [6.7, 10.066, 23.193], [2.921, 10.062, 21.807], [9.287, 1.318, 22.093], [6.701, 3.066, 23.197], [5.955, 8.445, 18.165], [6.701, 6.567, 23.2], [1.449, 6.562, 23.202], [9.286, 8.317, 22.094], [2.594, 8.314, 23.625], [3.384, 7.163, 15.851], [2.599, 4.812, 23.627], [3.082, 6.401, 17.914], [4.035, 8.314, 22.097], [5.434, 0.892, 15.481], [2.923, 6.564, 21.814], [-0.511, 3.071, 19.43], [0.152, 8.314, 23.57], [9.29, 4.817, 22.097], [1.515, 6.199, 15.865], [-0.133, 10.016, 19.294], [7.845, 1.314, 23.618], [8.172, 10.068, 21.801], [3.812, 8.109, 19.987], [2.593, 1.309, 23.62], [0.203, 3.074, 21.613], [1.453, 8.653, 19.437], [9.337, 4.882, 20.035], [5.704, 3.751, 14.808], [5.824, 5.651, 14.471], [4.04, 4.816, 22.101], [7.697, 6.268, 15.093], [3.374, 3.252, 19.237], [7.4, 9.429, 16.158], [2.925, 3.066, 21.813], [0.199, 10.065, 21.611], [7.848, 4.815, 23.62], [4.035, 1.314, 22.095], [9.227, 8.4, 19.916], [5.516, 10.066, 17.031], [0.156, 4.817, 23.575], [4.572, 8.804, 15.82], [8.173, 6.567, 21.811], [4.61, 9.925, 13.878], [4.762, 1.959, 11.108], [-0.6, 6.443, 15.166], [1.586, 1.167, 16.99], [9.164, 7.324, 17.044], [-0.149, 10.299, 17.345], [5.949, 10.523, 12.208], [2.827, 3.215, 17.293], [-0.167, 4.291, 15.763], [0.504, 1.644, 15.133], [9.191, 10.324, 15.222], [0.27, 2.86, 17.684], [6.56, 2.568, 16.303], [2.494, 8.786, 14.457], [3.819, 5.937, 14.439], [3.22, 3.42, 14.15], [5.228, 6.51, 18.925], [5.856, 7.963, 13.731]]}, "run_times": ["melt and quench of 2 cells with the learned potential PET-MAD, 64 runs (162 atoms): 1,993 to 5,493 s each on 4 vCPUs (AMD EPYC, Intel Xeon).", "r²SCAN relaxation, 126 runs (162 atoms): 98 to 1,571 s each on 16 vCPUs (AMD EPYC, Intel Xeon).", "HSE06 single point, 3 runs (162 atoms): 834 to 1,563 s each on 16 vCPUs (Intel Xeon)."]}